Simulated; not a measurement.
{"material": "amorphous Hf₅₆Nb₂₂La₁₆Y₆ oxide", "family": "amorphous high-κ oxides", "design": {"base": "Hf", "second": "Nb", "second_percent": 22, "third": "La", "third_percent": 16, "fourth": "Y", "fourth_percent": 6, "nitrogen": 0}, "nominal_atomic_percent": {"Hf": 18.67, "La": 5.33, "Nb": 7.33, "O": 66.67, "Y": 2.0}, "method": "The learned potential PET-MAD-S 1.6 cooled 6 melts of about 100 atoms (starting temperature 4200 to 4400 K) at 91 to 97 K/ps, with its pressure corrected to DFT's, to 45% of their starting temperature, and then to 300 K in a few ps. r²SCAN+rVV10 then relaxed each glass's atoms and volume at 0 K. Springs kept the hot anions from pairing. So fast a quench leaves more disorder than a real glass has, and the composition may really crystallise or unmix. VASP then calculated the cells in r²SCAN+rVV10 at one k-point, without spin. A cell counts as relaxed if no force is over 0.15 eV/Å. A learned potential proposes how the ions follow a strain or a field, and directions in which it slides are pinned. That can leave one cell's modulus a fifth too high. The moduli are Voigt's averages, an upper bound. Neighbours are counted within 1.32 times the cation's usual distance to its three nearest anions, and their means are over the cations. The mean bond length averages each kind of bond's median. The formation energy is from the elements' crystals and molecules, whose runs had their own cutoff and k-meshes, with no correction. The electrons' responses are plain r²SCAN's. The spectrum is of independent electrons on a finer mesh, with the empty bands raised by HSE06's shift. Tauc's line is fitted where α is 30,000 to 200,000 per cm, and no gap is given where it ends well below the cells' lowest transitions. The index is at 633 nm, from ε∞ in a finite field, with that spectrum's dispersion.", "check_against_measurements": {"summary": "Against measurements on dense films and bulk glasses of oxides and oxynitrides, this method's mean error, and its root-mean-square error in a change, were: density 1% low and 5% (45 cases); Young's modulus 18% low and 21% (29 cases); index 1% high and 3% (34 cases); dielectric constant κ 3% low and 37% (76 cases); Tauc gap 13% low and 23% (31 cases, and 1 with no value). Over amorphous materials of all sorts, they were 1% high and 2% for 50 bond lengths, and 1% high and 13% for 53 coordination numbers. No formation energy or thermal conductivity was compared.", "properties": {"density": {"bar": "met", "least_change_taken_as_resolved": "12%"}, "Young's modulus": {"bar": "missed, with an error in a change of 21% (23% among films), against a bar of 11% and 64% for predicting no change", "least_change_taken_as_resolved": "26%"}, "refractive index": {"bar": "missed, with an error in a change of 4.1% among films, against a bar of 3.5% and 19% for predicting no change", "least_change_taken_as_resolved": "7%"}, "dielectric constant κ": {"bar": "missed, with an error in a change of 37% (45% among films), against a bar of 15% and 90% for predicting no change", "least_change_taken_as_resolved": "57%"}, "Tauc gap": {"bar": "missed, with an error in a change of 23%, against a bar of 9% and 39% for predicting no change", "least_change_taken_as_resolved": "26%"}, "mean bond length": {"bar": "missed, with an error in a change of 2.7% among films, against a bar of 2% and 22% for predicting no change", "least_change_taken_as_resolved": "4%"}, "mean coordination number": {"bar": "missed, with an error in a change of 13% (15% among films), against a bar of 10% and 69% for predicting no change", "least_change_taken_as_resolved": "17%"}}}, "density_g_per_cm3": {"mean": 7.392, "standard_error": 0.072, "cells": 6}, "youngs_modulus_gpa": {"mean": 114.388, "standard_error": 6.026, "cells": 6}, "refractive_index": {"mean": 2.081, "standard_error": 0.012, "cells": 4}, "static_dielectric_constant": {"mean": 19.475, "standard_error": 1.262, "cells": 4}, "tauc_gap_ev": {"mean": 4.655, "standard_error": 0.101, "cells": 4}, "mean_coordination": {"mean": 6.375, "standard_error": 0.016, "cells": 6}, "mean_bond_length_angstrom": {"mean": 2.164, "standard_error": 0.003, "cells": 6}, "formation_energy_ev_per_atom": {"mean": -3.556, "standard_error": 0.006, "cells": 6}, "reuss_lower_bound_on_youngs_modulus_gpa": 102.045, "neighbours": {"Hf": {"O": {"number": 6.321, "median_distance_angstrom": 2.102}}, "La": {"O": {"number": 7.438, "median_distance_angstrom": 2.506}}, "Nb": {"O": {"number": 5.636, "median_distance_angstrom": 1.968}}, "O": {"Hf": {"number": 1.77, "median_distance_angstrom": 2.102}, "La": {"number": 0.595, "median_distance_angstrom": 2.506}, "Nb": {"number": 0.62, "median_distance_angstrom": 1.968}, "Y": {"number": 0.202, "median_distance_angstrom": 2.302}}, "Y": {"O": {"number": 6.75, "median_distance_angstrom": 2.302}}}, "spectrum": {"note": "Near and below the gap it includes the defect states that so fast a quench leaves.", "photon_energy_ev": [3.7, 4.2, 4.7, 5.2, 5.7, 6.2, 6.7, 7.2, 7.7], "epsilon_2": [0.0, 0.0, 0.048, 0.431, 1.443, 2.413, 3.233, 3.968, 4.583]}, "notes_on_the_results": {"remarks": ["HSE06's highest filled and lowest empty levels at Γ, which may be a defect's, lie 4.31, 4.71, 4.39, 4.56 eV apart in the cells. It puts the six levels on each side of the gap 1.11 eV further apart, on average, than r²SCAN does.", "Tauc's line is fitted to the cells' mean r²SCAN spectrum of independent electrons, raised by that much, where α is 30,000 to 200,000 cm⁻¹. α first reaches 10,000 cm⁻¹ at 4.85 eV and 100,000 cm⁻¹ at 5.50 eV.", "The cells' own indices are 2.088, 2.054, 2.072, 2.110, and those cells' mean density is 7.352 g/cm³."]}, "run_times": ["melt and quench on the learned potential PET-MAD-S 1.6 (with VASP's single points, to correct its pressure), 6 runs (99 to 102 atoms): 6,703 to 15,864 s each on 4 vCPUs (AMD EPYC).", "r²SCAN+rVV10 relaxation in VASP, 6 runs (99 to 102 atoms): 354 to 2,585 s each on 16 vCPUs (AMD EPYC, Intel Xeon).", "r²SCAN response to a field in VASP, 4 runs (99 to 102 atoms): 3,583 to 4,807 s each on 16 vCPUs (AMD EPYC).", "r²SCAN+rVV10 force constants in VASP, 4 runs (99 to 102 atoms): 1,069 to 1,288 s each on 16 vCPUs (AMD EPYC, Intel Xeon).", "r²SCAN+rVV10 elastic constants in VASP, 6 runs (99 to 102 atoms): 1,744 to 3,958 s each on 16 vCPUs (AMD EPYC, Intel Xeon).", "HSE06 levels in VASP, 4 runs (99 to 102 atoms): 349 to 1,084 s each on 16 vCPUs (AMD EPYC, Intel Xeon).", "r²SCAN optical spectrum in VASP, 4 runs (99 to 102 atoms): 663 to 1,616 s each on 16 vCPUs (AMD EPYC, Intel Xeon).", "r²SCAN response to a field in VASP (again, by damped steps, as the Born charges had missed their sum rule) (99 atoms): 5,552 s on 16 vCPUs (AMD EPYC)."]}